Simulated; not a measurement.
{"formula": "LiBr", "space_group": "Fm-3m", "property": "the elastic constants, and the bulk, shear and Young's moduli", "method": {"name": "small strains, starting from the crystal as relaxed in vdW-DF2", "program": "VASP 6.6.1", "run_in": "vdW-DF2", "as_run": ["VASP strained the relaxed crystal, in vdW-DF2."], "in_general": "The cell is strained slightly along each independent direction, its atoms are relaxed, and the elastic constants are read from the stresses, in the ground state's own method and magnetic order. The moduli are Hill's means for a dense polycrystal at 0 K. They say how a perfect crystal gives at first, and nothing of when it yields or breaks. Our DFT code, VASP or ABINIT gives the forces and stresses, and our own scripts fit the constants to them. Outside our DFT code they also relax the atoms, and they correct VASP's stress for its cutoff."}, "notes": ["VASP strained the relaxed crystal, in vdW-DF2."], "structure": {"cell": {"a": 5.601}, "sites": [["Li", "4a", 0, 0, 0], ["Br", "4b", 0.5, 0.5, 0.5]], "relaxed_in": "vdW-DF2", "starting_structure": "a measured one from the Crystallography Open Database"}, "values": {"bulk_modulus_in_GPa": 26, "shear_modulus_in_GPa": 15, "Young's_modulus_in_GPa": 37}, "notes_on_the_results": {"notes": ["Elastic constants in GPa (atoms relaxed under strains of about 1%): C₁₁ = 38.3, C₁₂ = 19.3, C₄₄ = 19.8.", "A polycrystal, by Hill's mean: bulk modulus 25.6 GPa, shear modulus 14.7 GPa, Young's modulus 37.1 GPa, Poisson's ratio 0.26."]}, "run_times": {"this_calculation": ["The learned potential PET-OMat, finite-difference Hessian to precondition DFT's relaxation, 2 runs (2 atoms): 1 s each on 4 vCPUs (AMD EPYC).", "VASP, vdW-DF2 relaxation in a fixed cell for the elastic constants, 2 runs (2 atoms, 432 k-points, 1 step): 14 s to 5.5 min each on 16 vCPUs (AMD EPYC).", "Together these used 92 vCPU-minutes."]}}